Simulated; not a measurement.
{"formula": "Y2Pt2Al3", "space_group": "C2/m", "property": "magnetic ground state among collinear orders", "method": {"name": "r²SCAN", "program": "dft", "known_error": "On metals with no moment on V to Ni or in an f shell in our tests, it told rightly whether a magnet has a net moment or is an antiferromagnet in 4 of 7, gave moments to 7 of 18 that have no magnetic order, and made weak magnets' moments several times too large. Its competing phases and elements may have used any of our builds. Put on one zero, their energies agreed within 0.13 meV per atom in nine of ten, but about one magnetic run in fifty ended in another state."}, "notes": ["The moments are spins alone, and a site's is that within a sphere whose radius is about 0.4 of its atom's shortest bond.", "A label such as Al1 counts that element's sites, in the structure's order.", "The values with spin–orbit coupling rest on a further run, with no atom moved and the spins started along c. All the others leave it out.", "The polarisation is averaged over about 0.1 eV."], "caution": "Some of these results are doubtful; see the notes after them.", "structure": {"cell": {"a": 10.407, "b": 4.182, "c": 6.962, "beta": 115.93}, "sites": [["Y", "4i", 0.3564, 0, 0.2228], ["Pt", "4i", 0.3603, 0, 0.7865], ["Al", "2a", 0, 0, 0], ["Al", "4i", 0.1355, 0, 0.4383]], "relaxed_in": "r²SCAN", "starting_structure": "a calculated one from the Alexandria database"}, "values": {"magnetic_order": "ferromagnetic", "kind_of_order_is_decided_in_this_method": false, "net_moment_μB_per_formula_unit": 0.48, "magnetisation_T": 0.041, "site_moments_μB": {"Y": 0.05, "Pt": 0.05, "Al1": 0.05}, "spin_polarisation_at_fermi_level_percent": 15, "with_spin_orbit": {"net_spin_moment_μB_per_formula_unit": 0.6}, "without_it_on_the_same_k_points": {"net_spin_moment_μB_per_formula_unit": 0.65}, "list_of_orders": [{"order": "parallel spins", "energy_meV_per_magnetic_atom": 0}, {"order": "no moments", "energy_meV_per_magnetic_atom": 4.1}]}, "ground_state": {"method": "r²SCAN", "program": "dft", "energy_above_hull_meV_per_atom": 67}, "notes_on_the_results": {"notes": ["By their coarse meshes of k-points, the list's energies can be several meV off.", "The magnetic order is undecided, since the lowest states are too close to rank with confidence. One of them has no moments, and the values are for another. DFT often gives a metal weak moments that the real one lacks, so this one's may not be real.", "No state is clearly lower than this one, of those found from seven collinear starts. The list's distances and energies, per Y or Pt atom, are from rougher runs with fewer k-points, on the structure relaxed from parallel spins. With the two compared states relaxed and with the full k-points, the best other state lies 3.6 meV per Y or Pt atom higher. One rougher run, whose opposed spins are slight within the atomic spheres, ended 0.6 meV per Y or Pt atom above parallel spins, and isn't counted among the other states.", "Its states at the Fermi level have no value with spin–orbit coupling, since the ground state and the further runs with it and without it don't all have the same net moment, which may or may not be the coupling's doing."]}}